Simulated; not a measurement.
{"formula": "AgAlTe2", "space_group": "I-42d", "property": "point defect", "of": {"defect": "Al on Te's site"}, "method": {"name": "DD-RSH-CAM supercell at one k-point, with the atoms held where r²SCAN+rVV10 left them after a search in PBEsol, and corrected for its size", "program": "VASP 6.6.1, with our DFT code for the band gap and the permittivities, and pydefect 0.10.1 for the correction", "known_error": "This sort of defect wasn't checked systematically, but donors' levels deeper than 0.1 eV were 0.4 eV from measured ones on average, and anion vacancies' 0.2 eV."}, "notes": ["Charges from +3 to −3 were calculated, in a supercell of 48 atoms whose images lie 11.7 Å apart. There, at one mean-value k-point, away from Γ, VASP relaxed 21 defect structures with PBEsol, and then, with r²SCAN+rVV10, the best at each charge that the defect held. A relaxation stops, often at its first step in the second functional, once it is predicted to gain under 4 meV more in the first or 8 meV in the second, and that gain is counted. One that runs out of steps may have up to 50 meV left. The size correction (after Kumagai and Oba) uses a static permittivity of 9.3 to 9.4 by axis.", "VASP then ran DD-RSH-CAM on six of the defect's structures and on the perfect cell, with the atoms held. Those are the states that were stable in r²SCAN or might become so, and the hybrid hasn't tested any other charge. The valence-band top is the perfect cell's highest level, moved by r²SCAN's step from its k-point to the true top, and the gap of 2.5 eV is DD-RSH-CAM's by our DFT code. These values leave out spin–orbit coupling, which narrows the ground state's gap by 0.16 eV. DD-RSH-CAM's share of exact exchange falls from 100% at short range to 13% at long range, which is the inverse of the crystal's electronic permittivity, and is half way between at 0.4 Å.", "The remaining notes are on the crystal's structure and ground state.", "r²SCAN+rVV10 puts Cu's and Ag's filled d levels too high, so such a compound's gap is typically 0.6 to 1.1 eV too narrow, and can close.", "With spin–orbit coupling a gap in r²SCAN+rVV10 is usually too narrow, so it needn't be nearer the real one than the gap without."], "caution": "Some of these results are doubtful; see the notes after them.", "values": {"host_band_gap_eV": 2.49, "stable_charges": [3, 1, 0, -1, -2], "further_charges_may_be_stable": true, "transition_levels": [{"charges": "+3/+1", "above_valence_band_eV": 0.05, "below_conduction_band_eV": 2.44}, {"charges": "+1/0", "above_valence_band_eV": 0.77, "below_conduction_band_eV": 1.72}, {"charges": "0/-1", "above_valence_band_eV": 1.12, "below_conduction_band_eV": 1.37}, {"charges": "-1/-2", "above_valence_band_eV": 2.35, "below_conduction_band_eV": 0.14}]}, "structure": {"cell": {"a": 6.344, "c": 12.019}, "sites": [["Ag", "4a", 0, 0, 0], ["Al", "4b", 0, 0, 0.5], ["Te", "8d", 0.2706, 0.25, 0.125]], "relaxed_in": "r²SCAN+rVV10", "starting_structure": "a measured one from the Crystallography Open Database"}, "ground_state": {"method": "r²SCAN+rVV10", "program": "our DFT code", "energy_above_hull_meV_per_atom": 0, "magnetic_order": "none"}, "notes_on_the_results": {"notes": ["As the Fermi level rises through the gap, the defect's charge goes from +3 to +1, then 0, then −1, then −2. (+3/+1) lies 0.05 eV above the valence-band top and 2.44 eV below the conduction-band bottom. It takes more than one electron at once (negative U), and there the charge +2 lies 0.13 eV higher. (+1/0) lies 0.77 eV above the valence-band top and 1.72 eV below the conduction-band bottom. (0/−1) lies 1.12 eV above the valence-band top and 1.37 eV below the conduction-band bottom. (−1/−2) lies 2.35 eV above the valence-band top and 0.14 eV below the conduction-band bottom.", "Counting from the valence-band top, the study from r²SCAN+rVV10's energies, in HSE06's gap of 2.1 eV, has (+1/0) at 0.55 eV; (0/−1) at 0.99 eV; (−1/−2) at 2.10 eV. That puts (+1/0) 1.57 eV, (0/−1) 1.12 eV and (−1/−2) 0.02 eV below HSE06's conduction-band bottom.", "At a charge of −2, with one unpaired electron and 54% of the atoms' spin on one Al and two Ag, it has 2 Al at 2.46 Å and 2 Ag at 2.50 Å, where Te had 2 Al at 2.62 Å and 2 Ag at 2.78 Å, and 2 Ag atoms have moved 0.8 Å off their sites. At a charge of −1, it has 2 Al at 2.51 Å and 2 Ag at 2.57 Å, where Te had 2 Al at 2.62 Å and 2 Ag at 2.78 Å, and 2 Ag atoms have moved 0.8 to 0.9 Å off their sites. At a charge of 0, with one unpaired electron and 74% of the atoms' spin on two Ag, one Al and four Te, it has 2 Al at 2.54 to 2.59 Å and 2 Ag at 2.60 to 2.64 Å, where Te had 2 Al at 2.62 Å and 2 Ag at 2.78 Å, and one Ag atom has moved 1.6 Å off its site. At a charge of +1, it has 2 Al at 2.62 to 2.66 Å and 2 Ag at 2.74 to 2.81 Å, where Te had 2 Al at 2.62 Å and 2 Ag at 2.78 Å. At a charge of +3, it has 2 Ag at 2.61 to 2.76 Å, 1 Al at 2.82 Å and 1 Te at 2.94 Å, where Te had 2 Al at 2.62 Å and 2 Ag at 2.78 Å, and lies 1.7 Å off the site, and one Al atom has moved 1.2 Å away from the defect's site.", "That near the valence-band top, and at so high a charge, (+3/+1) may not lie in the gap at all, given the error of the correction for the cell's size. That near the conduction-band bottom, and at so high a charge, (−1/−2) may not lie in the gap at all, given the error of the correction for the cell's size.", "No charge more positive than +3 was calculated, though it may reach one, so a level may be missing. Only the nearest neighbours are listed, so longer bonds may be left out."]}, "run_times": {"this_property": ["Our DFT code, r²SCAN DFPT permittivity and Born charges with their ground state (8 atoms, 75 k-points, 6×6×6 k-mesh for the density and further k-points of its own for the field's response): 1.7 min on 16 vCPUs (Intel Xeon).", "Our DFT code, RPA@r²SCAN dielectric matrix at one q-point with its ground state (8 atoms, 4 k-points, 1,009 empty bands, 150 eV screening cutoff): 32 s on 16 vCPUs (Intel Xeon).", "Our DFT code, DD-RSH-CAM single point (8 atoms, 75 k-points): 45 s on 16 vCPUs (AMD EPYC).", "Our DFT code, DD-RSH-CAM's screened stand-in single point with band energies (8 atoms, 75 k-points, bands at 4 k-points): 61 s on 16 vCPUs (AMD EPYC).", "Our DFT code, r²SCAN single point, 2 runs (8 atoms): 4 s (36 k-points) and 7 s (147 k-points) on 4 vCPUs (AMD EPYC).", "Our DFT code, r²SCAN single point with band energies, 3 runs (8 atoms): from 6 s (36 k-points, bands at 3 k-points) to 15 s (36 k-points, bands at 49 k-points) on 4 vCPUs (AMD EPYC), summing to 27 s.", "Our DFT code, HSE06 single point with band energies (8 atoms, 75 k-points, bands at 4 k-points): 1.8 min on 16 vCPUs (AMD EPYC).", "Our DFT code, r²SCAN DFPT Γ-point phonons, permittivity and Born charges with their ground state (8 atoms, 75 k-points, 6×6×6 k-mesh for the density and further k-points of its own for the field's response): 60 s on 16 vCPUs (AMD EPYC).", "pydefect, finite-size charge corrections, 29 runs: 2 s each on 4 vCPUs (Intel Xeon), summing to 58 s.", "Its runs, timed or not, include those on the perfect crystal, and the semilocal search for the defect's structures."]}}